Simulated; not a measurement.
{"formula": "MgCoRuSn", "space_group": "F-43m", "property": "magnetic moments under pressure", "method": {"name": "r²SCAN, from cells of slightly less and more volume with the shape and atoms relaxed, at 0 K", "program": "dft", "known_error": "In our tests of r²SCAN on three strongly magnetic metals, the net moment's fall with pressure was within 12% of the measured one in two of them, but three times too small in YFe₂, and in 29 crystals whose d ln m/d ln V was 1 or more, another meta-GGA found no magnetic order in half, and typically differed by a factor of two in the rest."}, "notes": ["The values leave out spin–orbit coupling.", "The remaining notes are on the crystal's structure and ground state.", "r²SCAN puts the magnetic metals Cr, Fe and Co too low in energy beside many of their compounds, so one that has been made can seem unstable, most of all where that element is among its competing phases.", "r²SCAN can give a metal moments that are too large, or that the real one lacks, and can choose the wrong order."], "structure": {"cell": {"a": 6.22}, "sites": [["Mg", "4a", 0, 0, 0], ["Co", "4c", 0.25, 0.25, 0.25], ["Ru", "4d", 0.75, 0.75, 0.75], ["Sn", "4b", 0.5, 0.5, 0.5]], "relaxed_in": "r²SCAN", "starting_structure": "a calculated one from the Open Quantum Materials Database"}, "values": {"log_moment_slope_with_log_volume": 2.24, "hydrostatic_bulk_modulus_GPa": 135}, "ground_state": {"method": "r²SCAN", "program": "dft", "energy_above_hull_meV_per_atom": 94, "magnetic_order": "antiferromagnetic"}, "notes_on_the_results": {"notes": ["With 2% less and more volume (steps of 0.02 in ln V), and the shape and atoms relaxed, in the same magnetic order, the pressure changes by +2.83 and −2.58 GPa, which is a bulk modulus of 135 GPa.", "The integral of the spin density's size, which is 0.42 μB per atom, changes by −4.64% when squeezed and by +4.30% when stretched, so d ln m/d ln V is 2.24."]}, "run_times": {"this_property": ["r²SCAN relaxation in a fixed cell, 5 runs (8 atoms, 864 k-points, spin-polarised): from 10 s (1 step) to 36 s (3 steps) on 16 vCPUs, summing to 1.8 min."]}}